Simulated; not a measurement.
{"formula": "Sr2Cu5Au12", "space_group": "R-3m", "property": "plasma frequency and Fermi velocity", "method": {"name": "r²SCAN", "program": "The DFT code and BoltzTraP2 26.3.1", "known_error": "In our tests on 28 metals, its plasma frequencies missed the measured ones by 13% in the median and were mostly too high, most of all in the magnets Fe and FeSn, at 1.7 and 2.6 times the measured."}, "notes": ["BoltzTraP2 interpolated the bands from 10066 irreducible k-points. The sums over the Fermi surface are at 300 K, without spin–orbit coupling. The plasma frequency is Drude's, unscreened. All electrons are taken to have one mean free path λ, which isn't calculated. Correlations that make electrons heavier are left out."], "structure": {"cell": {"a": 9.339, "c": 13.755}, "sites": [["Sr", "6c", 0, 0, 0.3458], ["Cu", "6c", 0, 0, 0.0922], ["Cu", "9d", 0.5, 0, 0.5], ["Au", "18f", 0.3, 0, 0], ["Au", "18h", 0.1544, 0.8456, 0.1801]], "relaxed_in": "r²SCAN", "starting_structure": "a calculated one from the Alexandria database"}, "values": {"plasma_frequency_eV": 5.2, "rms_fermi_velocity_1e5_m_per_s": 8.38, "resistivity_times_mean_free_path_1e-16_ohm_m2": 16.1, "lowest_plasma_frequency_eV": 4.43, "highest_plasma_frequency_eV": 6.48, "resistivity_times_mean_free_path_along_best_axis_1e-16_ohm_m2": 11.2, "resistivity_times_mean_free_path_along_worst_axis_1e-16_ohm_m2": 20.6}, "ground_state": {"method": "r²SCAN", "program": "dft", "energy_above_hull_meV_per_atom": 36, "magnetic_order": "none"}, "notes_on_the_results": {"notes": ["The plasma frequency is 4.43 eV in the ab plane and 6.48 along c, with a root mean square of 5.20. On their own k-mesh, these sums have 0.27 states per eV and atom at the Fermi level.", "The resistivity times λ is 20.6 × 10⁻¹⁶ Ω m² in the ab plane and 11.2 along c, with a harmonic mean of 16.1."]}, "run_times": {"this_property": ["r²SCAN single point with band energies, 38 runs (19 atoms, 175 k-points): from 27 s (bands at 31 k-points) to 4.2 min (bands at 508 k-points) on 16 vCPUs (Intel Xeon), summing to 91 min.", "BoltzTraP2, band interpolation and Boltzmann transport, 5 runs (19 atoms, 7 bands): from 5 s (31 irreducible k-points) to 19 s (1,243 irreducible k-points) on 4 vCPUs (AMD EPYC), summing to 54 s.", "BoltzTraP2, band interpolation and Boltzmann transport, 2 runs (19 atoms, 7 bands): 44 s (3,560 irreducible k-points) and 6.2 min (10,066 irreducible k-points) on 32 vCPUs (AMD EPYC).", "Together these used 28 vCPU-hours."]}}